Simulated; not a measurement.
{"step": "COOH* → CO2* + H*", "face": "Ir(211)", "about": "Part of a network of reactions for the thermal atomic layer deposition of Ir on itself. The slab was cut from the crystal at rev-vdW-DF2's lattice (a = 3.859 Å), and is 8.5 Å thick, with its lowest 50% of atoms held. It has (111) terraces three atoms wide, between (100) steps. In rev-vdW-DF2's tests of this slab with Cl, CO and an adatom, a finer k-mesh than the energies' moved an energy of adsorption by up to 0.008 eV (0.4%), a wider cell (where the site was the same) by 0.009 eV (0.5%), and more held layers by 0.02 eV (1.2%), where the percentages are of those energies' mean size.", "method": "Plane-wave PAW DFT in our DFT code. rev-vdW-DF2 made the structures and vibrations, from starts that learned potentials proposed, and r²SCAN+rVV10, optB88-vdW and RPBE are single points on those structures. optB88-vdW is close kin to rev-vdW-DF2, so their agreement shows little, and RPBE has no dispersion, so it binds large fragments too weakly. A star marks what is adsorbed. Each fragment is alone in its cell on a clean face, where a film that grows is crowded and rough. Energies are electronic, with no zero-point energy unless they say so. The slab is Ir72, with its lowest 36 atoms held, in a cell of 1.09 nm² by 25 Å, with a dipole correction. Its k-mesh is 2×2 shifted for structures and 3×3 shifted for energies, which are extrapolated from a Gaussian smearing of 0.2 eV. Each energy had a search for lower electronic states. rev-vdW-DF2's also tested for a magnet, and the other methods have spin only where it found one. Wavenumbers are with the slab held still, so by the reduced mass the stretch of a bond to one of its atoms is too low, by up to about half where that atom is much the lighter. Reactants and products are each at their lowest found, and apart, from runs that aren't among those timed here. Atoms count as bonded within 1.22 times the sum of their covalent radii plus 0.1 Å, and hollows of different stacking aren't told apart.", "search": "The learned potential PET-MAD began 18 scans and 40 guesses with the bonds half made, and refined the lowest, which it also tried at 24 other places. Another learned potential climbed from 32 copies of the lowest tops. DFT tried 4 of the lowest paths, and a lower one may exist. Moves between sites and conformers are taken to be faster than the step. One calculator jumped between all these structures, which is the likely cause of any warning on its trajectory's energy.", "known_errors": ["Against 15 barriers of small molecules on Ru, Rh, Ir and NiAl, derived from measurements (three are those of functionals that match molecular beams, one of them RPBE), the mean absolute error was 0.41 eV (46% of the mean size) in rev-vdW-DF2, 0.50 (55%) in r²SCAN+rVV10, 0.35 (39%) in optB88-vdW and 0.16 (18%) in RPBE. On average rev-vdW-DF2 put the 7 from the gas 0.56 eV (77%) too low, the 5 splittings on the surface 0.29 eV (31%) too low and the 3 recombinations 0.28 eV (22%) too high. In rev-vdW-DF2, 29 differences between them of over 0.2 eV (0.87 on average) were 58% off, and 86% had the right sign. So rev-vdW-DF2 missed our pass mark (0.2 eV and 25%, with differences under 50% off and 85% right in sign). RPBE met it. Trends between faces are barely tested. No measured case had a halogen, a precursor or a large ligand, or was on Mo or a silicide.", "A random 162 steps were searched again on PET-MAD alone, about three times as hard and from another seed. In rev-vdW-DF2 its top was over 0.1 eV lower (about 14% of a typical barrier) in 24, and that much higher in 11. Only 10 of the lower ones were converged saddles that lead to the products, and those were at most 0.5 eV lower.", "As a test of the program alone, VASP made r²SCAN+rVV10 single points on the same structures for 1099 steps of smaller fragments without spin. Its barriers differed from our DFT code's by a mean 0.004 eV (0.6% of their mean size), and by at most 0.03."], "outcome": "The top is a saddle that was converged on DFT's forces, with a negative curvature along its mode. DFT relaxations from its two sides gave the structures before and after it. Those could stop at 0.05 eV/Å, so either may be a shelf and no true minimum.", "top_above_the_reactants_eV": {"rev-vdW-DF2": 1.01, "r²SCAN+rVV10": 1.09, "optB88-vdW": 1.05, "RPBE": 1.08, "range": "0.08 eV, 8% of their mean size (0.08 eV without RPBE)"}, "reaction_energy_eV": {"rev-vdW-DF2": -0.02, "r²SCAN+rVV10": -0.04, "optB88-vdW": -0.01, "RPBE": -0.02, "range": "0.03 eV, of values near zero (0.03 eV without RPBE)", "signs": "too near zero to tell"}, "rates": {"about": "By transition-state theory, at kT/h over the highest in free energy of the top and the two sides, with no tunnelling, diffusion or count of equivalent paths. Where two fragments meet, a constant is per site, and is to be multiplied by both coverages. The adsorbate's atoms vibrate harmonically on a rigid slab, with imaginary modes and those under 50 cm⁻¹ raised to that, which understates the entropy of what is loosely bound.", "°C": [200, 300, 400], "forward": {"rev-vdW-DF2_zero_point_change_to_the_top_eV": -0.21, "rev-vdW-DF2_prefactor_over_the_top_at_300_°C_per_s": "9.9e+12", "log10_rate_constant_per_s": {"rev-vdW-DF2": [4.4, 5.9, 7.1], "r²SCAN+rVV10": [3.6, 5.3, 6.5], "optB88-vdW": [4.0, 5.6, 6.8], "RPBE": [3.7, 5.4, 6.6], "range": [0.8, 0.6, 0.6], "range_without_RPBE": [0.8, 0.6, 0.6]}}, "backward": {"rev-vdW-DF2_zero_point_change_to_the_top_eV": -0.05, "rev-vdW-DF2_prefactor_over_the_top_at_300_°C_per_s": "5.3e+12", "log10_rate_constant_per_s": {"rev-vdW-DF2": [2.3, 4.1, 5.5], "r²SCAN+rVV10": [1.2, 3.3, 4.7], "optB88-vdW": [1.9, 3.8, 5.2], "RPBE": [1.6, 3.6, 5.0], "range": [1.1, 0.8, 0.8], "range_without_RPBE": [1.1, 0.8, 0.8]}}}, "in_rev-vdW-DF2": {"apart": {"COOH*": "O to 1 Ir; C to 1 Ir", "H*": "H to 2 Ir", "CO2*": "C to 1 Ir; O to 1 Ir"}, "along_the_path": {"before": {"eV_against_the_top_on_the_structures_mesh": -1.07, "parting_O3–H4_Å": 0.98, "bonded": "O to 1 Ir; C to 1 Ir"}, "top": {"eV_against_the_top_on_the_structures_mesh": 0.0, "parting_O3–H4_Å": 1.42, "bonded": "O to 1 Ir; C to 1 Ir"}, "after": {"eV_against_the_top_on_the_structures_mesh": -0.89, "parting_O3–H4_Å": 2.54, "bonded": "O to 1 Ir; C to 1 Ir; H to 2 Ir"}}, "at_the_top": {"bonds_to_the_slab_Å": {"O1–Ir(s)": [2.17], "C2–Ir(s)": [1.98]}, "own_bonds_Å": {"O1–C2": 1.28, "C2–O3": 1.27}, "bader_charge_e": -0.37, "bader_charges_e": {"O1": -1.02, "C2": 1.42, "O3": -1.0, "H4": 0.23}, "work_function_eV": {"clean": 5.53, "with_it": 5.99}, "d_band_centre_of_the_bonded_atoms_when_clean_eV": -1.9, "largest_move_of_a_slab_atom_Å": 0.08, "wavenumbers_cm-1": "1533i 43 135 140 347 369 510 736 786 887 1187 1491", "structure_Å": "O1 0.00 0.00 2.00; C2 -1.01 0.74 1.76; O3 -1.61 1.55 2.54; H4 -2.54 1.93 1.53; Ir(s) 0.28 -0.98 0.08; Ir(s) -1.87 0.68 -0.02"}}, "run_times": ["a search for a fragment's poses with the learned potential PET-MAD (76 atoms): 572 s on 16 vCPUs (AMD EPYC).", "a search for a step's saddles with the learned potential PET-MAD (76 atoms): 935 s on 16 vCPUs (AMD EPYC).", "rev-vdW-DF2 search for a saddle and its ends in our DFT code, with the learned potential PET-MAD choosing the steps, 2 runs (76 atoms): 1,014 to 1,382 s each on 16 vCPUs (Intel Xeon).", "rev-vdW-DF2 relaxation of a slab in our DFT code (72 atoms): 37 s on 16 vCPUs (AMD EPYC).", "rev-vdW-DF2 single point on a slab in our DFT code, with a search for lower electronic states, 3 runs (72 to 76 atoms): 23 to 333 s each on 16 vCPUs (AMD EPYC).", "r²SCAN+rVV10 single point on a slab in our DFT code, with a search for lower electronic states, 2 runs (72 to 76 atoms): 120 to 190 s each on 16 vCPUs (AMD EPYC).", "optB88-vdW single point on a slab in our DFT code, with a search for lower electronic states, 2 runs (72 to 76 atoms): 48 to 101 s each on 16 vCPUs (AMD EPYC, Intel Xeon).", "RPBE single point on a slab in our DFT code, with a search for lower electronic states, 2 runs (72 to 76 atoms): 37 to 97 s each on 16 vCPUs (AMD EPYC, Intel Xeon).", "searches for saddles and their ends with a learned potential, and not DFT (76 atoms): 25 s on one shared H100.", "rev-vdW-DF2 force constants of an adsorbate by finite differences in our DFT code (76 atoms): 388 s on 16 vCPUs (AMD EPYC)."]}